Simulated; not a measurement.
{"formula": "RbBe2UCl8", "space_group": "R-3", "property": "electric field gradients and quadrupole couplings", "method": {"name": "r²SCAN+U (U = 1 eV on uranium)", "program": "dft", "known_error": "In our tests on 74 crystals, none a known magnet or with a U, 83 quadrupole couplings lay typically 10% from the measured ones, but small ones can be far off, and in four salts with nearly degenerate d orbitals Fe's Mössbauer splittings were mostly 1.6 to 3 times too large."}, "notes": ["The gradients are for atoms at rest. Vzz is the tensor's principal value of largest size. A coupling is the size of eQVzz/h, for the isotope's tabulated quadrupole moment Q (Stone, IAEA, INDC(NDS)-0833, 2021). A site's number counts its element's sites in the structure's order.", "Spin–orbit coupling is left out, which can move the gradients at and beside U. In our tests it moved some heavy elements' by next to nothing, and Bi's in Bi₂Se₃ by over half.", "The gradients are those of the magnetic state, whose order, uneven filling of the orbitals or slight distortion can give a site a gradient or an asymmetry that the structure's symmetry forbids. Where it makes a site's atoms differ, the largest is given. An NQR line leaves out the hyperfine field of that order, which would split it.", "The remaining notes are on the crystal's structure and ground state.", "The ground state's moments on uranium are the spins alone, without the orbital moments that spin–orbit coupling brings. The real moments on uranium, and their order, may be quite different, or they may vanish.", "In our tests on UO₂, CeO₂ and CeF₃, the gap in r²SCAN+U was about 1 to 3 eV too narrow (against the measured gaps in Chen and Kaltsoyannis, J. Phys. Chem. C 126, 11426, 2022; Lukens et al., Chemical Science, 2023; and Itoh et al., Journal of Luminescence, 2009).", "With spin–orbit coupling a gap in r²SCAN+U is usually too narrow, so it needn't be nearer the real one than the gap without.", "r²SCAN+U can choose the wrong magnetic order, or give one to a crystal that really has none."], "caution": "The crystal's structure or ground state is in some doubt; see the notes after the results.", "values": {"sites": {"Rb": {"Vzz_1e21_V_per_m2": 2.03, "asymmetry": 0.0, "isotope": "87Rb", "quadrupole_coupling_size_MHz": 6.56, "highest_NQR_line_MHz": 3.28}, "Be": {"Vzz_1e21_V_per_m2": -0.38, "asymmetry": 0.0, "isotope": "9Be", "quadrupole_coupling_size_MHz": 0.485, "highest_NQR_line_MHz": 0.243}, "U": {"Vzz_1e21_V_per_m2": null}, "Cl1": {"Vzz_1e21_V_per_m2": 9.7, "asymmetry": 0.0, "Vzz_axis": "along c (towards a neighbouring Be)", "isotope": "35Cl", "quadrupole_coupling_size_MHz": 19.2, "highest_NQR_line_MHz": 9.58}, "Cl2": {"Vzz_1e21_V_per_m2": 8.92, "asymmetry": 0.48, "Vzz_axis": "at 15° to its shortest bond (to Be)", "isotope": "35Cl", "quadrupole_coupling_size_MHz": 17.6, "highest_NQR_line_MHz": 9.14}}}, "structure": {"cell": {"a": 6.259, "c": 27.881}, "sites": [["Rb", "3a", 0, 0, 0], ["Be", "6c", 0, 0, 0.2532], ["U", "3b", 0, 0, 0.5], ["Cl", "6c", 0, 0, 0.3224], ["Cl", "18f", 0.0171, 0.3163, 0.774]], "relaxed_in": "r²SCAN+U (U = 1 eV on uranium)", "starting_structure": "a calculated one from the Alexandria database"}, "ground_state": {"method": "r²SCAN+U", "program": "dft", "energy_above_hull_meV_per_atom": 48, "magnetic_order": "ferromagnetic", "kind_of_order_is_decided_in_this_method": false}, "notes_on_the_results": {"notes": ["In 10²¹ V/m², Vzz comes out as −5.48 (asymmetry 0.00) at U. That isn't given as a value, since the f shell may be partly filled, and this calculation can't be relied on for which of its orbitals are filled.", "By Löwdin's projections, Cl1's p orbital along the axis of Vzz holds 1.71 electrons, and the two across it 1.89 each on average; Cl2's p orbital along the axis of Vzz holds 1.67 electrons, and the two across it 1.86 each on average. These counts move charge from anions to cations, so they compare only between sites with like neighbours, and to about 0.03 electron. In our tests an imbalance of under 0.2 electron followed the gradient poorly.", "The remaining notes are on the crystal's structure and ground state.", "The magnetic order is undecided, since the lowest states are too close to rank with confidence.", "The electrons with a U may settle in several states, and this is the lowest that a search found in this cell."]}, "run_times": {"this_property": ["r²SCAN+U single point with electric field gradients (12 atoms, 196 k-points, spin-polarised): 31 s on 16 vCPUs (Intel Xeon).", "r²SCAN+U single point (12 atoms, 196 k-points, spin-polarised): 37 s on 16 vCPUs (Intel Xeon).", "Together these used 18 vCPU-minutes."]}}